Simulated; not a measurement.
{"formula": "Ag3ThBr2Cl6", "space_group": "C2/m", "property": "optical response and colour of a metal", "method": {"name": "r²SCAN+rVV10", "program": "dft", "known_error": "In our tests on 21 metals, its reflectance near 633 nm missed the measured one by 4 percentage points in the median, but by 19 to 28 in copper, TiN and AuAl₂, and in an earlier test by 38 in VN."}, "notes": ["The spectrum is that of independent particles, without local fields or spin–orbit coupling. The free electrons' damping isn't calculated, but taken as 0.1 eV. The transitions between bands are smeared by 0.1 eV, and their lifetimes, which would smooth peaks and dips, are left out.", "A reflectance is a flat surface's at normal incidence, and the colour is that of its mirror reflection in daylight. They and ε are means over polarisations. The film is free-standing and has that mean ε, and the sunlight is AM1.5G. The sphere is far smaller than the wavelength, and a value for a range is a mean over photon energy.", "r²SCAN+rVV10 puts the filled d bands of Ag too high, so any transitions from them begin too low, in a true metal by some tenths of an eV.", "The lowest plasmon is taken as the first energy at which ε₁ rises through zero with an ε₂ under 2, or under 5 if that zero is sharp. The strongest peak of energy loss can lie far higher."], "caution": "The crystal's structure or ground state is in some doubt; see the notes after the results.", "values": {"unscreened_plasma_energy_of_free_electrons_eV": 1.29, "least_unscreened_plasma_energy_over_polarisations_eV": 1.06, "polarisation_of_plasmon_and_onset": "in the direction in which the crystal conducts best", "lowest_plasmon_eV": 0.98, "interband_onset_eV": null, "width_of_clear_window_above_plasmon_eV": 0.0, "reflectance_percent": {"450 nm": 11, "550 nm": 10, "633 nm": 8, "650 nm": 8}, "permittivity_at_633_nm": {"ε1": 3.1, "ε2": 0.47}, "interband_ε2": {"0.5 eV": 3.7, "0.75 eV": 2.2, "1 eV": 1.3, "1.25 eV": 1.1, "1.5 eV": 0.77, "2 eV": 0.41, "3 eV": 0.42, "5 eV": 1.8}, "colour_CIELAB": {"L*": 37, "a*": -2, "b*": -4, "C*": 4}, "sunlight_absorbed_by_an_opaque_piece_percent": 88, "daylight_through_a_10_nm_film_percent": 93, "width_of_hyperbolic_range_eV": 0.3, "absorption_of_a_small_sphere_in_water_um2_per_um3": {"400 to 700 nm": 2.4, "700 to 1350 nm": 5.2}, "mean_interband_ε2_from_800_to_2500_nm": 1.6}, "structure": {"cell": {"a": 13.405, "b": 7.758, "c": 6.116, "beta": 93.64}, "sites": [["Ag", "2a", 0, 0, 0], ["Ag", "4f", 0.25, 0.25, 0.5], ["Th", "2d", 0, 0.5, 0.5], ["Br", "4i", 0.1685, 0, 0.2477], ["Cl", "4i", 0.3465, 0, 0.7618], ["Cl", "8j", 0.0873, 0.2484, 0.752]], "relaxed_in": "r²SCAN+rVV10", "starting_structure": "a calculated one from the Alexandria database"}, "ground_state": {"method": "r²SCAN+rVV10", "program": "dft", "energy_above_hull_meV_per_atom": 66, "magnetic_order": "none", "kind_of_order_is_decided_in_this_method": false}, "notes_on_the_results": {"notes": ["The free electrons' plasma energy is 1.29 eV (1.6 at 38° from a, 1.2 at 34° from c and 1.1 along b). The plasmon is given for light polarised in the direction in which the crystal conducts best. With the transitions between bands, the lowest plasmon lies at 0.98 eV, where that polarisation's ε₁ rises through zero and ε₂, with the free electrons' part, is 1.5.", "For light polarised in the direction in which the crystal conducts best, the ε₂ of the transitions between bands is already over 1 at 0.3 eV, the lowest energy that is looked at, so no onset is given. But it falls under 1 higher up. Counting only energies below 5 eV, it stays there longest from 1.56 eV, and that stretch ends at 4.03 eV. It is over 1 at the plasmon, so no clear window, in which it would stay under 1, opens there.", "At 633 nm, depending on the polarisation, the reflectance runs from 7 to 10%, a contrast of 3 points.", "Between 0.5 and 5 eV, a small sphere of it in water absorbs with its most prominent peak at 0.85 eV, where its cross-section for each volume is 16 μm² per μm³ and ε is −2.7 + 2.2i for the polarisation that absorbs most. The sphere's plasmon needs ε₁ near −3.5 and a small ε₂.", "From 0.62 eV to 0.92 eV the crystal is hyperbolic: ε₁ is negative for one polarisation and positive for another, and in both larger in size than ε₂. The loss matters least at 0.68 eV, where ε is −6.5 + 3.3i at 24° from a and 2.7 + 2.0i at 21° from c. Its lower end is set by the positive ε₁, and just beyond it ε is 1.5 + 1.5i at 19° from c. Its upper end is set by the negative ε₁, and just beyond it ε is −1.6 + 1.6i along a.", "The remaining notes are on the crystal's structure and ground state.", "The magnetic order is undecided, since the lowest states are too close to rank with confidence.", "The ground state's Fermi level lies about 0.3 eV below a gap of about 2.8 eV, with 1 hole between them for every 12 atoms.", "By the formula's charges, there are holes on its Ag or its anions, which r²SCAN+rVV10 may spread too far. So the real crystal may have moments or a gap, as most other salts with such holes do in our calculations."]}, "run_times": {"this_property": ["r²SCAN+rVV10 single point with independent-particle optics (12 atoms, 192 k-points, 163 bands, k·p interpolation between the k-points): 2.9 min on 16 vCPUs (Intel Xeon)."]}}